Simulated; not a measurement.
{"formula": "CaMn2O4", "space_group": "Fddd", "property": "Bader charges", "method": {"name": "r²SCAN+U (U = 1.7 eV on Mn), with Bader's analysis of the density", "program": "our DFT code", "known_error": "In our tests on over 100 crystals, our DFT code's and VASP's mean charges of an element differed by 0.01 e in the median, and by about 0.3 e at most, in perchlorates, where our DFT code's match a calculation with all the electrons."}, "notes": ["A Bader charge is not an oxidation state: in a salt it's usually smaller, and in an alloy it also counts how the atoms share the space.", "Our own script averages the atoms' charges, and gives any maximum of the density on a bond between two like atoms of a non-metal or metalloid to those atoms.", "The remaining notes are on the crystal's structure and ground state.", "In our tests on oxides, the gap in r²SCAN with a U missed measured ones by 0.5 eV on average, and was about as often too wide as too narrow.", "r²SCAN+U can choose the wrong magnetic order, or give one to a crystal that really has none."], "structure": {"origin_choice": 2, "cell": {"a": 6.875, "b": 9.093, "c": 10.583}, "sites": [["Ca", "8a", 0.125, 0.125, 0.125], ["Mn", "16d", 0.5, 0.5, 0.5], ["O", "32h", 0.0234, 0.2909, 0.981]], "relaxed_in": "r²SCAN+U (U = 1.7 eV on Mn)", "starting_structure": "a calculated one from the Alexandria database"}, "values": {"mean_charges_e": {"Ca": 1.6, "Mn": 1.76, "O": -1.28}, "mean_basin_volumes_Å3": {"Ca": 11.4, "Mn": 8.7, "O": 13.5}}, "ground_state": {"method": "r²SCAN+U", "program": "our DFT code", "energy_above_hull_meV_per_atom": 50, "magnetic_order": "antiferromagnetic"}, "notes_on_the_results": {"notes": ["The remaining notes are on the crystal's structure and ground state.", "The crystal lies 50 meV per atom above another structure of this formula, a measured one (COD 9012372) in space group Pbcm."]}, "run_times": {"this_property": ["Our DFT code, r²SCAN+U single point with Bader charges (14 atoms, 256 k-points, spin-polarised): 26 s on 16 vCPUs (AMD EPYC)."]}}